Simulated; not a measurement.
{"formula": "Mg3Al2Si3O12", "space_group": "Ia-3d", "property": "the electronic and static permittivities, Born charges and optical vibrations at Γ", "method": {"name": "the dielectric response, starting from the crystal as relaxed in r²SCAN+D4", "program": "our DFT code", "run_in": "r²SCAN+D4", "as_run": ["Our DFT code calculated the response to a field by perturbation theory in r²SCAN, and the vibrations at Γ from displacements in r²SCAN+D4, for the relaxed crystal."], "by_quantity": ["birefringence: r²SCAN, of the electrons alone, at long wavelengths; in size", "electronic permittivity: r²SCAN", "refractive index: r²SCAN, of the electrons alone, at long wavelengths"], "in_general": "Perturbation theory gives the electronic permittivity and, except in most magnets, the Born charges. Where it can't take the ground state's functional, another stands in. Harmonic vibrations give the ions' part. Against measurements, r²SCAN's electronic permittivity was typically 5% off (HSE06's 2%), at worst 31% high or 66% low, and the top frequency 3%. Across 120 crystals, r²SCAN's static permittivity was typically 4% off below 20, and 21% above. Our DFT code gives the electrons' response and force constants. A repeat uses VASP. Our own scripts take slopes where runs give only forces or Berry phases, impose symmetry and sum rules, find the modes, and apply Gonze and Lee's formulas."}, "notes": ["Our DFT code calculated the response to a field by perturbation theory in r²SCAN, and the vibrations at Γ from displacements in r²SCAN+D4, for the relaxed crystal."], "values": {"electronic_permittivity": "2.91 (in r²SCAN)", "static_permittivity": 12.6, "refractive_index": "1.707 (in r²SCAN)", "birefringence": "0 (in r²SCAN)", "lowest_optical_vibration_at_Γ_in_cm⁻¹": 127, "highest_vibration_at_Γ_without_the_longitudinal_shift_in_cm⁻¹": 1075, "highest_vibration_at_Γ_with_the_longitudinal_shift_in_cm⁻¹": 1075}, "structure": {"cell": {"a": 11.42}, "sites": [["Mg", "24c", 0.125, 0, 0.25], ["Al", "16a", 0, 0, 0], ["Si", "24d", 0.375, 0, 0.25], ["O", "96h", 0.0329, 0.551, 0.3467]], "relaxed_in": "r²SCAN+D4", "starting_structure": "a measured one from the Crystallography Open Database"}, "notes_on_the_results": {"notes": ["Electronic permittivity ε∞, with the ions held: 2.91. Well below the gap and above the vibrations, the mean gives a refractive index of 1.707.", "Born charges in e, as means over directions: Mg +2.25 (principal values +1.97, +2.39 and +2.40), Al +3.10 (principal values +2.73, +3.29 and +3.29), Si +3.08, O −1.85 (principal values −2.38, −1.61 and −1.56).", "Static permittivity, with the ions free and the cell held: 12.6. Of the 9.66 that the ions add to the mean, 3.19 comes from the vibration at 133 cm⁻¹ (kinetic energy 68% Mg, 16% O and 11% Al), 2.02 from that at 194 cm⁻¹ (80% Mg and 12% O) and 1.27 from that at 339 cm⁻¹ (43% Mg, 39% O and 12% Si). The polar vibrations' mean frequency, weighted by what each adds and taken over inverse squares, is 192 cm⁻¹.", "Optical vibrations at Γ, without the longitudinal shift, run from 127 to 1075 cm⁻¹, and number 237. The lowest one's kinetic energy is 79% Mg and 18% O, and the highest one's 62% O and 37% Si. With the field that a long polar wave brings, the polar vibrations reach 1064 cm⁻¹ at most, so the highest frequency is still the 1075 of one that isn't polar."]}, "run_times": {"this_calculation": ["Our DFT code, r²SCAN+D4 finite-difference Γ-point phonons with their ground state (80 atoms, 3×3×3 k-mesh): 3.9 min on 16 vCPUs (AMD EPYC).", "Our DFT code, r²SCAN DFPT permittivity and Born charges with their ground state (80 atoms, 3×3×3 k-mesh, 3×3×3 k-mesh for the density and further k-points of its own for the field's response): 88 s on 16 vCPUs (AMD EPYC).", "Together these used 85 vCPU-minutes."]}}